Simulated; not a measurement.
{"formula": "BiSn4Te5", "space_group": "I4/m", "property": "relaxed structure and formation energy", "method": {"name": "r²SCAN+rVV10", "program": "dft"}, "notes": ["A learned potential took the relaxation's first steps, and DFT finished it. No distortion of lower symmetry was looked for, except any that an order of spins or orbitals brings, so the crystal may be unstable against one.", "The values with spin–orbit coupling rest on a further run, with no atom moved. All the others leave it out.", "The hull is built from a list of measured and predicted phases of these elements, in the same method. Most of those were relaxed by a learned potential and then loosely by DFT, which in a few left the potential's cell as it was.", "Without spin–orbit coupling, which lowers free atoms of Tl, Pb, Bi and Po, the cohesive energy is too high.", "The states at the Fermi level are averaged over about 0.1 eV.", "A label such as Te1 counts that element's sites, in the structure's order.", "The formation energy is relative to rhombohedral Bi, grey Sn and trigonal Te.", "Our list of phases has no other structure of this formula, so none was compared."], "caution": "Some of these results are doubtful; see the notes after them.", "structure": {"cell": {"a": 10.018, "c": 6.37}, "sites": [["Bi", "2a", 0, 0, 0], ["Sn", "8h", 0.1997, 0.3996, 0], ["Te", "2b", 0, 0, 0.5], ["Te", "8h", 0.0999, 0.6985, 0]], "relaxed_in": "r²SCAN+rVV10", "before_relaxation": {"source": "a calculated one from the Alexandria database", "space_group": "I4/m", "cell": {"a": 10.161, "c": 6.409}, "sites": [["Bi", "2a", 0, 0, 0], ["Sn", "8h", 0.1984, 0.3993, 0], ["Te", "2b", 0, 0, 0.5], ["Te", "8h", 0.1002, 0.6985, 0]]}}, "values": {"formation_energy_eV_per_atom": -0.222, "energy_above_hull_meV_per_atom": 52, "cohesive_energy_eV_per_atom": 3.11, "band_gap_eV": 0.0, "states_at_fermi_level_per_eV_per_atom": 0.47, "unenhanced_sommerfeld_coefficient_mJ_per_K2_per_mol_of_atoms": 1.11, "density_g_per_cm3": 6.87, "volume_Å3_per_atom": 31.96, "magnetic_order": "none", "formation_energy_with_spin_orbit_eV_per_atom": -0.224, "band_gap_with_spin_orbit_eV": 0.0, "states_at_fermi_level_with_spin_orbit_per_eV_per_atom": 0.27, "dimensions_of_bonding": 3, "is_polar": false, "nearest_neighbours_Å": {"Sn–Te": 3.16, "Bi–Te": 3.18}, "neighbours": {"Bi": "6 Te (4 at 3.18 and 2 at 3.19 Å) [BiTe₆ octahedron]", "Sn": "6 Te (2 at 3.16, 2 at 3.17 and 2 at 3.19 Å) [SnTe₆ octahedron]", "Te1": "4 Sn at 3.17 Å and 2 Bi at 3.19 Å", "Te2": "5 Sn (2 at 3.16, 1 at 3.17 and 2 at 3.19 Å) and 1 Bi at 3.18 Å"}, "lowest_mixture_of_other_formulas": [{"formula": "SnTe", "space_group": "Fm-3m", "share_of_atoms": 0.767, "formation_energy_eV_per_atom": -0.283, "structure_is_from": "the Materials Project"}, {"formula": "Bi4Te3", "space_group": "R-3m", "share_of_atoms": 0.117, "formation_energy_eV_per_atom": -0.202, "structure_is_from": "the Materials Project"}, {"formula": "Bi2SnTe4", "space_group": "R-3m", "share_of_atoms": 0.117, "formation_energy_eV_per_atom": -0.279, "structure_is_from": "the Materials Project"}], "energy_above_that_mixture_meV_per_atom": 52}, "notes_on_the_results": {"notes": ["In a separate calculation of its elastic constants at 0 K, a strain lowered the structure's energy, so it came out mechanically unstable. These values are for it undistorted.", "Through its 6 Te, Bi shares edges with 12 Sn, and corners with 2 Bi (Bi–Te–Bi 180°) and 4 Sn. Through its 6 Te, Sn shares edges with 3 Bi and 9 Sn, and corners with 1 Bi and 5 Sn (Sn–Te–Sn 179 to 180°).", "No lower state came from starting with parallel or opposed spins."], "on_the_method": {"known_error": "On compounds with a large volume per atom in our tests, it missed measured formation enthalpies by 0.06 eV per atom and volumes by 1.7% on average. Its competing phases and elements may have used any of our builds. Put on one zero, their energies agreed within 0.13 meV per atom in nine of ten, but about one magnetic run in fifty ended in another state."}}, "run_times": {"relaxation_and_ground_state": ["The learned potential PET-MAD, first guess at the structure, which DFT may not use (10 atoms): 10 s on 4 vCPUs (Intel Xeon).", "r²SCAN+rVV10 single point, 5 runs (10 atoms): from 9 s (192 k-points, light settings) to 28 s (32 k-points, spin-polarised) on 4 vCPUs (Intel Xeon), summing to 90 s.", "r²SCAN+rVV10 single point, 4 runs: from 10 s (10 atoms, 320 k-points) to 25 s (20 atoms, 48 k-points, spin-polarised, light settings) on 16 vCPUs, summing to 70 s.", "r²SCAN+rVV10 relaxation (10 atoms, 160 k-points, 7 steps): 27 s on 16 vCPUs (Intel Xeon).", "r²SCAN+rVV10 single point with band energies (10 atoms, 160 k-points, bands at 112 k-points): 8 s on 16 vCPUs (AMD EPYC).", "r²SCAN+rVV10 single point with density of states (10 atoms, 81 k-points, 648-point k-mesh for the density of states): 23 s on 16 vCPUs (Intel Xeon).", "r²SCAN+rVV10+SOC single point with density of states (10 atoms, 81 k-points, 648-point k-mesh for the density of states): 48 s on 16 vCPUs (Intel Xeon).", "Together these used 54 vCPU-minutes."]}}